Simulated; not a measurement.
{"formula": "As2Te2S", "space_group": "P-1", "property": "infrared spectrum", "method": {"name": "r²SCAN+rVV10, from the harmonic vibrations at Γ and the Born charges, with the response to a field in r²SCAN", "program": "dft", "known_error": "In our tests of r²SCAN on 200 measured infrared and Raman lines of 41 crystals, half of the frequencies were within 1.6% and nine in ten within 7%, soft ones worst, but no intensity was compared with a measurement."}, "notes": ["By symmetry, the optical modes are 15Ag, seen in Raman spectra alone; and 12Au, seen in infrared spectra alone.", "Only a few kinds of bond are examined in naming a mode's motion, so it may also stretch others.", "The lines are at their harmonic, transverse frequencies. Stability away from Γ wasn't calculated. Intensities are areas, averaged over directions and for a mole of the formula as it's written. A relative one has the largest as 100, and is null where symmetry forbids the line. Only the main shares of the kinetic energy are given.", "The values leave out spin–orbit coupling."], "caution": "The crystal's structure or ground state is in some doubt; see the notes after the results.", "values": {"infrared_active_lines": 12, "strongest_line_cm-1": 358, "its_intensity_km_per_mol": 257, "total_intensity_km_per_mol": 782, "highest_polar_longitudinal_frequency_cm-1": 370, "lines": [{"frequency_cm-1": 37, "symmetry": "Ag", "relative_intensity": null, "raman_active": true, "kinetic_energy": "Te 69%, As 26%"}, {"frequency_cm-1": 47, "symmetry": "Au", "relative_intensity": 2, "raman_active": false, "kinetic_energy": "Te 80%, As 16%"}, {"frequency_cm-1": 47, "symmetry": "Ag", "relative_intensity": null, "raman_active": true, "kinetic_energy": "Te 68%, As 24%"}, {"frequency_cm-1": 52, "symmetry": "Ag", "relative_intensity": null, "raman_active": true, "kinetic_energy": "Te 75%, As 25%"}, {"frequency_cm-1": 56, "symmetry": "Ag", "relative_intensity": null, "raman_active": true, "kinetic_energy": "Te 66%, As 34%"}, {"frequency_cm-1": 67, "symmetry": "Ag", "relative_intensity": null, "raman_active": true, "kinetic_energy": "Te 85%"}, {"frequency_cm-1": 75, "symmetry": "Au", "relative_intensity": 10, "raman_active": false, "kinetic_energy": "Te 76%, As 22%"}, {"frequency_cm-1": 81, "symmetry": "Ag", "relative_intensity": null, "raman_active": true, "kinetic_energy": "Te 54%, As 41%"}, {"frequency_cm-1": 82, "symmetry": "Au", "relative_intensity": 0, "raman_active": false, "kinetic_energy": "Te 59%, As 33%"}, {"frequency_cm-1": 87, "symmetry": "Au", "relative_intensity": 1, "raman_active": false, "kinetic_energy": "Te 44%, As 43%"}, {"frequency_cm-1": 93, "symmetry": "Ag", "relative_intensity": null, "raman_active": true, "kinetic_energy": "As 44%, S 35%, Te 21%"}, {"frequency_cm-1": 108, "symmetry": "Au", "relative_intensity": 5, "raman_active": false, "kinetic_energy": "S 45%, As 38%, Te 16%"}, {"frequency_cm-1": 116, "symmetry": "Ag", "relative_intensity": null, "raman_active": true, "kinetic_energy": "As 53%, S 24%, Te 23%"}, {"frequency_cm-1": 146, "symmetry": "Au", "relative_intensity": 3, "raman_active": false, "kinetic_energy": "S 41%, As 34%, Te 25%"}, {"frequency_cm-1": 154, "symmetry": "Ag", "relative_intensity": null, "raman_active": true, "kinetic_energy": "S 55%, As 35%"}, {"frequency_cm-1": 177, "symmetry": "Au", "relative_intensity": 41, "raman_active": false, "kinetic_energy": "As 62%, Te 38%", "motion": "stretches As–Te"}, {"frequency_cm-1": 180, "symmetry": "Ag", "relative_intensity": null, "raman_active": true, "kinetic_energy": "As 65%, Te 32%", "motion": "stretches As–Te"}, {"frequency_cm-1": 184, "symmetry": "Au", "relative_intensity": 21, "raman_active": false, "kinetic_energy": "As 65%, Te 33%", "motion": "turns As₂S groups"}, {"frequency_cm-1": 187, "symmetry": "Ag", "relative_intensity": null, "raman_active": true, "kinetic_energy": "As 59%, Te 35%", "motion": "stretches As–Te"}, {"frequency_cm-1": 191, "symmetry": "Ag", "relative_intensity": null, "raman_active": true, "kinetic_energy": "As 68%, Te 31%", "motion": "stretches As–Te"}, {"frequency_cm-1": 199, "symmetry": "Au", "relative_intensity": 33, "raman_active": false, "kinetic_energy": "As 73%, Te 22%", "motion": "stretches As–Te"}, {"frequency_cm-1": 212, "symmetry": "Ag", "relative_intensity": null, "raman_active": true, "kinetic_energy": "As 68%, Te 30%", "motion": "stretches As–Te"}, {"frequency_cm-1": 219, "symmetry": "Au", "relative_intensity": 8, "raman_active": false, "kinetic_energy": "As 66%, Te 31%", "motion": "stretches As–Te"}, {"frequency_cm-1": 305, "symmetry": "Au", "relative_intensity": 80, "raman_active": false, "kinetic_energy": "S 76%, As 23%", "motion": "stretches As–S"}, {"frequency_cm-1": 308, "symmetry": "Ag", "relative_intensity": null, "raman_active": true, "kinetic_energy": "S 77%, As 22%", "motion": "stretches As–S"}, {"frequency_cm-1": 358, "symmetry": "Au", "relative_intensity": 100, "raman_active": false, "kinetic_energy": "S 75%, As 24%", "motion": "stretches As–S"}, {"frequency_cm-1": 363, "symmetry": "Ag", "relative_intensity": null, "raman_active": true, "kinetic_energy": "S 78%, As 22%", "motion": "stretches As–S"}]}, "structure": {"cell": {"a": 6.094, "b": 6.685, "c": 7.64, "alpha": 80.08, "beta": 79.14, "gamma": 77.26}, "sites": [["As", "2i", 0.0673, 0.2429, 0.2349], ["As", "2i", 0.3547, 0.7342, 0.1245], ["Te", "2i", 0.2194, 0.2193, 0.8892], ["Te", "2i", 0.399, 0.3708, 0.3314], ["S", "2i", 0.2, 0.9068, 0.361]], "relaxed_in": "r²SCAN+rVV10", "starting_structure": "a calculated one from the Alexandria database"}, "ground_state": {"method": "r²SCAN+rVV10", "program": "dft", "energy_above_hull_meV_per_atom": 59, "magnetic_order": "none"}, "notes_on_the_results": {"notes": ["The Born charges, as means over directions and each element's atoms, are 1.93 for As, −1.05 for Te and −1.76 for S. A line's dipole needn't follow from the mean Born charges, since their principal values run from 0.97 to 3.14 for As, from −1.97 to −0.28 for Te and from −2.87 to −0.76 for S.", "The remaining notes are on the crystal's structure and ground state.", "The crystal's relaxation moved far from the starting structure.", "Another structure of this formula, one built by analogy with a form of Bi₂Te₂S, in space group R-3m, whose strongest bonds, judged by their lengths, form layers, lies 28 meV per atom below the crystal.", "In r²SCAN+rVV10, a gap as narrow as this crystal's is often half the real one, or less."]}, "run_times": {"this_property": ["r²SCAN+rVV10 finite-difference Γ-point phonons with their ground state (10 atoms, 144 k-points): 6.5 min on 16 vCPUs (Intel Xeon).", "r²SCAN DFPT permittivity and Born charges with their ground state (10 atoms, 144 k-points, 360-point k-mesh for the density and further k-points of its own for the field's response): 3.8 min on 16 vCPUs (AMD EPYC).", "Together these used 2.8 vCPU-hours."]}}